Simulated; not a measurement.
{"formula": "K2Eu2BiSb", "space_group": "P4mm", "property": "effective masses", "method": {"name": "r²SCAN+rVV10 without spin–orbit coupling or phonons, as the bare bands' conductivity masses, averaged over each edge's carriers at 300 K", "program": "The DFT code and BoltzTraP2 26.3.1", "known_error": "We have no test on magnets or on bands as narrow as its holes', whose masses depend strongly on the functional, and whose real carriers often hop as small polarons."}, "notes": ["A carrier's mass is the harmonic mean over directions.", "The distance to the next band is the least at one k-point, among the states within 0.1 eV of the edge.", "A density-of-states mass is that of one band with both spins which would hold as many carriers.", "The moments are held in their order, which a real crystal may have lost at 300 K. Another order, even of nearly the same energy, can halve or double a heavy mass.", "Values are capped at 50 mₑ. A heavier mass is only rough, and the interpolation's noise can make it far too light.", "r²SCAN+rVV10 puts europium's filled 4f states too high, so the holes here may be theirs where a real crystal's aren't.", "Coordinates of k are in the reciprocal axes of the conventional cell.", "The remaining notes are on the crystal's structure and ground state.", "r²SCAN can make the volume of a compound of divalent Eu 5% too small.", "r²SCAN puts europium's filled 4f states too high, so the real gap may be much wider than r²SCAN's.", "With spin–orbit coupling a gap in r²SCAN+rVV10 is usually too narrow, so it needn't be nearer the real one than the gap without.", "r²SCAN+rVV10 can choose the wrong magnetic order, or give one to a crystal that really has none."], "caution": "Some of these results are doubtful; see the notes after them.", "values": {"electron_mass_mₑ": 0.86, "electron_masses_by_direction_mₑ": {"in the ab plane": 0.82, "along c": 0.97}, "electron_density_of_states_mass_mₑ": 0.55, "effective_density_of_conduction_states_at_300_K_per_cm3": 1e+19, "conduction_bottom_at": "M", "distance_to_the_next_conduction_band_of_its_spin_eV": 0.05, "distance_to_the_conduction_bottom_of_the_other_spin_eV": 0.33, "hole_mass_mₑ": "over 50", "hole_masses_by_direction_mₑ": {"in the ab plane": 36, "along c": "over 50"}, "hole_density_of_states_mass_mₑ": 41, "effective_density_of_valence_states_at_300_K_per_cm3": 6.5e+21, "valence_top_at": "near k = (0.29, 0.29, 0)", "distance_to_the_next_valence_band_of_its_spin_eV": 0.0, "distance_to_the_valence_top_of_the_other_spin_eV": 0.92}, "structure": {"cell": {"a": 5.427, "c": 8.508}, "sites": [["K", "1a", 0, 0, 0], ["K", "1b", 0.5, 0.5, 0.2575], ["Eu", "2c", 0.5, 0, 0.6343], ["Bi", "1a", 0, 0, 0.4132], ["Sb", "1b", 0.5, 0.5, 0.8442]], "relaxed_in": "r²SCAN+rVV10", "starting_structure": "a calculated one from the Open Quantum Materials Database"}, "ground_state": {"method": "r²SCAN+rVV10", "program": "dft", "energy_above_hull_meV_per_atom": 66, "magnetic_order": "ferromagnetic", "kind_of_order_is_decided_in_this_method": false}, "notes_on_the_results": {"notes": ["Spin–orbit coupling, which is left out, takes much of r²SCAN+rVV10's gap, so the real masses may be far from these, and even several times lighter.", "Holes, whose edge lies at a point near k = (0.29, 0.29, 0): 36.1 mₑ in the ab plane and 410 along c, with a harmonic mean of 52. Their density-of-states mass, that of one band with both spins which would hold as many carriers as all their valleys do, is 40.6 mₑ. At the edge's own wavevector, the next band of its spin lies 0.02 eV lower. Among the states within 0.1 eV of the edge, that vertical distance falls to zero. The other spin's edge lies about 0.92 eV lower.", "HSE06 puts the valence top at Z, so the holes' masses may differ from these.", "The gap of these bands, 0.18 eV, is well under HSE06's, 1.42, so their edges may be other states than the real ones, or have other shapes.", "The interpolation failed our checks on a uniform k-mesh of 216 points, so these masses are from one of 576, with any finer points near the band edges.", "The remaining notes are on the crystal's structure and ground state.", "The magnetic order is undecided, since the lowest states are too close to rank with confidence.", "The gap depends on the order: in r²SCAN+rVV10 and on the same k-points, another state, with opposed spins and no net moment, has a gap that is 0.09 eV wider."]}, "run_times": {"this_property": ["r²SCAN+rVV10 single point with band energies, 10 runs (6 atoms, 256 k-points, spin-polarised): from 12 s (bands at 32 k-points) to 88 s (bands at 320 k-points) on 16 vCPUs, summing to 8.2 min.", "r²SCAN+rVV10 single point with band energies, 2 runs (6 atoms, 256 k-points, bands at 1 k-point, spin-polarised): 49 to 52 s each on 4 vCPUs (Intel Xeon).", "BoltzTraP2, band interpolation and Boltzmann transport, 2 runs (6 atoms, 17 bands): 5 s (181 irreducible k-points) and 9 s (556 irreducible k-points) on 4 vCPUs.", "Together these used 2.3 vCPU-hours."]}}